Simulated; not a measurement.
{"formula": "Hf2Mn2Si2C", "space_group": "C2/m", "property": "relaxed structure and formation energy", "method": {"name": "r²SCAN", "program": "dft", "known_error": "On magnetic metals in our tests, it missed measured formation enthalpies by 0.08 eV per atom and volumes by 2% on average. Its competing phases and elements may have used any of our builds. Put on one zero, their energies agreed within 0.13 meV per atom in nine of ten, but about one magnetic run in fifty ended in another state."}, "notes": ["A learned potential took the relaxation's first steps, and DFT finished it. No distortion of lower symmetry was looked for, except any that an order of spins or orbitals brings, so the crystal may be unstable against one.", "The values with spin–orbit coupling rest on a further run, with no atom moved and the spins started along c. All the others leave it out.", "The hull is built from a list of measured and predicted phases of these elements, in the same method. Most of those were relaxed by a learned potential and then loosely by DFT, which in a few left the potential's cell as it was.", "In our tests the cohesive energies of 22 transition metals missed by 0.4 eV per atom on average, and a compound carries its elements' errors in proportion.", "The states at the Fermi level are averaged over about 0.1 eV.", "Our list of phases has no other structure of this formula, so none was compared.", "r²SCAN can give a metal moments that are too large, or that the real one lacks, and can choose the wrong order."], "structure": {"cell": {"a": 10.159, "b": 3.589, "c": 6.458, "beta": 125.12}, "sites": [["Hf", "4i", 0.4353, 0, 0.7109], ["Mn", "4i", 0.2075, 0, 0.0942], ["Si", "4i", 0.1406, 0, 0.6686], ["C", "2a", 0, 0, 0]], "relaxed_in": "r²SCAN", "before_relaxation": {"source": "a calculated one from the Alexandria database", "space_group": "C2/m", "cell": {"a": 10.145, "b": 3.77, "c": 6.314, "beta": 127.4}, "sites": [["Hf", "4i", 0.4375, 0, 0.7077], ["Mn", "4i", 0.2094, 0, 0.1069], ["Si", "4i", 0.1498, 0, 0.6883], ["C", "2a", 0, 0, 0]]}}, "values": {"formation_energy_eV_per_atom": -0.605, "energy_above_hull_meV_per_atom": 118, "cohesive_energy_eV_per_atom": 5.77, "band_gap_eV": 0.0, "states_at_fermi_level_per_eV_per_atom": 0.41, "unenhanced_sommerfeld_coefficient_mJ_per_K2_per_mol_of_atoms": 0.97, "density_g_per_cm3": 9.23, "volume_Å3_per_atom": 13.76, "magnetic_order": "antiferromagnetic", "kind_of_order_is_decided_in_this_method": true, "net_moment_μB_per_formula_unit": 0.0, "formation_energy_with_spin_orbit_eV_per_atom": -0.604, "band_gap_with_spin_orbit_eV": 0.0, "states_at_fermi_level_with_spin_orbit_per_eV_per_atom": 0.41, "dimensions_of_bonding": 3, "is_polar": false, "nearest_neighbours_Å": {"Mn–C": 1.83, "Mn–Si": 2.29, "Hf–C": 2.39}, "neighbours": {"Hf": "2 C at 2.39 Å (97° apart), 5 Si (2 at 2.77, 1 at 2.85 and 2 at 2.88 Å), 6 Mn at 3.00 to 3.26 Å and 6 Hf (1 at 3.17 and 5 at 3.59 to 3.64 Å)", "Mn": "1 C at 1.83 Å, 3 Si (2 at 2.29 and 1 at 2.42 Å), 2 Mn at 2.58 Å and 6 Hf at 3.00 to 3.26 Å", "Si": "3 Mn (2 at 2.29 and 1 at 2.42 Å), 1 Si at 2.40 Å and 5 Hf (2 at 2.77, 1 at 2.85 and 2 at 2.88 Å)", "C": "2 Mn at 1.83 Å (180° apart) and 4 Hf at 2.39 Å [CMn₂Hf₄ octahedron, angles 83 to 97°]"}, "lowest_mixture_of_other_formulas": [{"formula": "HfC", "space_group": "Fm-3m", "share_of_atoms": 0.286, "formation_energy_eV_per_atom": -1.086, "structure_is_from": "the Materials Project"}, {"formula": "HfMnSi", "space_group": "Pnma", "share_of_atoms": 0.257, "formation_energy_eV_per_atom": -0.723, "structure_is_from": "the Materials Project"}, {"formula": "Mn5Si3", "space_group": "P6_3/mcm", "share_of_atoms": 0.229, "formation_energy_eV_per_atom": -0.378, "structure_is_from": "the Materials Project"}, {"formula": "HfMnSi2", "space_group": "Pbam", "share_of_atoms": 0.229, "formation_energy_eV_per_atom": -0.614, "structure_is_from": "the Materials Project"}], "energy_above_that_mixture_meV_per_atom": 118}, "notes_on_the_results": {"notes": ["The formation energy is relative to hcp Hf, antiferromagnetic δ-Mn (lower in r²SCAN than its usual form), diamond Si and graphite."]}, "run_times": {"relaxation_and_ground_state": ["The learned potential PET-OMat, first guess at the structure, which DFT may not use (7 atoms): 8 s on 4 vCPUs (Intel Xeon).", "r²SCAN single point, 4 runs (7 atoms): from 10 s (96 k-points, spin-polarised) to 24 s (450 k-points, spin-polarised, light settings) on 4 vCPUs (AMD EPYC), summing to 60 s.", "r²SCAN single point, 22 runs (spin-polarised): from 8 s (7 atoms, 576 k-points, light settings) to 54 s (14 atoms, 270 k-points, light settings) on 16 vCPUs, summing to 7.1 min.", "r²SCAN relaxation, 4 runs (spin-polarised): from 18 s (7 atoms, 400 k-points, 8 steps) to 88 s (14 atoms, 168 k-points, 8 steps) on 16 vCPUs, summing to 2.9 min.", "r²SCAN single point with band energies (14 atoms, 540 k-points, bands at 327 k-points, spin-polarised): 58 s on 16 vCPUs (Intel Xeon).", "r²SCAN single point with density of states (14 atoms, 135 k-points, 1,080-point k-mesh for the density of states, spin-polarised): 20 s on 16 vCPUs (AMD EPYC).", "r²SCAN+SOC single point with density of states (14 atoms, 135 k-points, 1,080-point k-mesh for the density of states): 95 s on 16 vCPUs (AMD EPYC).", "Together these used 3.5 vCPU-hours."]}}